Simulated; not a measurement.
{"formula": "Bi3Se4", "space_group": "R-3m", "property": "phonon-limited electrical resistivity", "method": {"name": "Harmonic phonons and their coupling to the electrons by linear response in PBEsol, with spin–orbit coupling, and then the Boltzmann equation, whose result our own script scales to the converged plasma energy", "program": "dft", "known_error": "In our tests on 16 heavy metals it gave 0.6 to 1.3 times the measured resistivities, and typically 0.85 times."}, "notes": ["The mesh of phonons stands for a supercell 17 Å wide. The electrons' smearing of 0.4 eV, with which the phonons were calculated, can hide a weak charge-density wave. For the sums over the Fermi surface, the phonons and their coupling were interpolated onto a much denser mesh.", "The resistivity that is given without an axis is the inverse of the conductivity's mean over directions, the mean free path is a mean too, and the plasma energy a root mean square.", "In our tests on 19 superconductors, which were without spin–orbit coupling, λ in PBEsol missed the value inferred from experiment by a factor of 1.4 on average.", "It's in PBEsol since the DFT code's linear response in r²SCAN doesn't take spin–orbit coupling."], "values": {"resistivity_300K_microohm_cm": 89, "resistivity_by_axis_300K_microohm_cm": {"a": 76, "c": 140}, "resistivity_rise_300K_percent_per_K": 0.34, "resistivity_77K_microohm_cm": 19, "resistivity_of_8nm_wire_along_best_of_three_axes_300K_microohm_cm": 100, "current_weighted_mean_free_path_300K_nm": 3.6, "drude_lifetime_300K_fs": 5.9, "electronic_thermal_conductivity_by_wiedemann_franz_300K_W_per_m_K": 8.2, "plasma_energy_eV": 3.0, "plasma_energy_by_axis_eV": {"a": 3.3, "c": 2.4}, "root_mean_square_fermi_speed_1e6_m_per_s": 0.51, "states_of_both_spins_at_fermi_level_per_eV_per_atom": 0.38, "electron_phonon_coupling_lambda": 0.7, "transport_electron_phonon_coupling": 0.71, "phonon_energy_below_which_half_of_the_transport_coupling_lies_meV": 12, "phonon_energy_below_which_half_of_the_resistivity_at_77K_lies_meV": 11}, "structure": {"cell": {"a": 4.325, "c": 37.706}, "sites": [["Bi", "3a", 0, 0, 0], ["Bi", "6c", 0, 0, 0.4281], ["Se", "6c", 0, 0, 0.1313], ["Se", "6c", 0, 0, 0.2905]], "relaxed_in": "r²SCAN+rVV10", "starting_structure": "a calculated one from the Materials Project"}, "ground_state": {"method": "r²SCAN+rVV10", "program": "dft", "energy_above_hull_meV_per_atom": 76, "magnetic_order": "none"}, "notes_on_the_results": {"notes": ["The values aren't for the structure given, but for the one to which it relaxes again in PBEsol without dispersion forces or spin–orbit coupling, where its volume is 3.2% smaller and its atoms move by up to 0.11 Å.", "In μΩ cm, the resistivity is 1207 times the transport coupling, λ_tr, over the square of the plasma energy in eV, times 0.98 for how fully 300 K excites the phonons, and times 0.98 for the rest: the current favours the states that scatter least, and the bands change within kT of the Fermi level. The rise with temperature and the value at 77 K are by Ziman's formula, which at 77 K lay 10 to 80% above the full Boltzmann equation in our tests.", "The wire is a square one along a, the best of three directions at right angles, whose walls scatter every electron diffusely. Wires in other directions may differ: in our two tests on cubic metals, they gave up to 7% more in NiAl, and about twice as much in ReO₃.", "The mean free path isn't scaled to the converged plasma energy, and its convergence with the mesh for the Fermi surface wasn't checked. With an eighth of the points on the mesh for the Fermi surface, the resistivity comes out within 1%, and the wire's differs by 8%. The full mesh's density of states is within 3% of the converged one. There were 2 runs, in which the phonons' mesh, the k-points and the Fermi surface's mesh stood for supercells of the following widths. At 16, 32 and 95 Å, the softest phonons depended much on their interpolation, and λ was 0.72. The run at 17, 35 and 105 Å gave this result. At q = (0, 0, 1.5) and q = (0.5, 0, 0.5) in the reciprocal axes of the cell that is given, where a distortion would double the primitive cell, the phonons are merely interpolated, so an instability there could be missed."]}, "run_times": {"this_property": ["PBEsol single point (7 atoms, 64 k-points): 5 s on 4 vCPUs (AMD EPYC).", "PBEsol relaxation (7 atoms, 196 k-points, 7 steps): 16 s on 4 vCPUs (AMD EPYC).", "PBEsol relaxation (7 atoms, 578 k-points, 7 steps): 10 s on 16 vCPUs (AMD EPYC).", "PBEsol+SOC DFPT electron–phonon coupling with its ground state, Boltzmann resistivity and Eliashberg equations, 2 runs (7 atoms): 4.0 h (128 k-points, 16-point q-mesh, 3,456-point fine k- and q-mesh) and 13 h (200 k-points, 25-point q-mesh, 5,400-point fine k- and q-mesh) on 60 vCPUs (Intel Xeon).", "Together these used 1008 vCPU-hours."]}}